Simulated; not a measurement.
{"property": "formation energy and charge levels of a defect in a 2D semiconductor or insulator", "host": "monolayer WTe₂ (2H)", "formula": "WTe2", "defect": "an adatom of F", "symbol": "F_ad", "series": ["Adatoms on monolayer WTe₂, with what is put in changing", "Monolayers with F as an adatom, with the host changing"], "method": "Plane-wave PAW DFT in our DFT code, on a free-standing monolayer that repeats only in its plane, with no symmetry and no vibrations. r²SCAN+rVV10 made 117 rough relaxations in a cell of 36 sites at one k-point, from different sites, remade bonds, random moves and net spins, and from the lowest neutral shapes among 120 relaxations in the learned potential PET-MAD and in another. r²SCAN+rVV10 relaxed the lowest few at each charge in the main cell of 108 sites at Γ, and HSE06, which has no dispersion here, relaxed the lowest few of those, and each charge's shape at the next. r²SCAN+rVV10 also tried HSE06's lowest. rev-vdW-DF2 relaxed only r²SCAN+rVV10's lowest, or failing that HSE06's. Each of these three functionals has its own lattice, which is held. Forces were brought under 0.025 eV/Å. The charges from −2 to +2 were tried. The screened hybrid is a single point on HSE06's structure. It is r²SCAN with a share of exact exchange that follows the sheet's calculated screening, from 5% at short range to 100% at long range. Spin–orbit coupling is only in the values that name it, which are single points with any moment along the normal. Each listed charge's lowest state in the main cell was tested by our DFT code's search for lower electronic states. A charged cell is corrected to a lone defect by our own form of the dielectric-slab correction (after Komsa and others, Phys. Rev. X 4, 031044), with r²SCAN+rVV10's static polarisabilities and the far atoms' potentials.", "lab_check_and_known_error": "This kind missed its lab check for levels, sites and ionisation energies, and passed it for the type of doping. The levels were measured by tunnelling in Mo and W dichalcogenides on substrates, while these sheets are free, and are themselves uncertain by 0.1 to 0.35 eV. With spin–orbit shifts added, HSE06's one-electron levels missed 21 measured depths by 0.30 eV on average (14% of the gap, against a mark of 10%), mostly by being shallower, and ordered 87% of clearly different pairs rightly. Its charge transition levels missed 12 by 0.29 eV (15%), the screened hybrid's by 0.27 (14%), and both ordered only 55% rightly. HSE06 had the measured type of doping in 24 of 26 cases, and the site, shape or spin in 10 of 14, some of them measured on thicker crystals, and two hosts' ionisation energies missed by 3% on average. Before doubtful measurements were set aside those were 25 of 29, 10 of 15 and, for three hosts, 6%. No formation energy was checked against a measurement. In r²SCAN+rVV10, and mostly in Mo and W dichalcogenides, a cell about twice as large moved formation energies and levels by 0.02 eV on average (under 1% of the mean energy or gap), though a shallow carrier's can move by 0.2. In that functional VASP repeated 49 formation energies to 0.02 eV on average (0.7% of their mean size), and 99 levels to under 0.01 eV (0.3% of the gap). In 59 cases from across this kind, a search with three times the starts found an HSE06 state that was over 0.1 eV lower (4% of a typical gap) at 10 of 195 charges, by up to 0.85 eV, though at none in a Mo or W dichalcogenide.", "definitions": "A defect counts as named while its guests stay near their sites and no other atom leaves its own by most of a bond. Other defects of the same atoms, such as swaps, weren't searched in full. Charge transition levels are thermodynamic, between the lowest shapes and spins found at each charge, and include the weakly screened energy of charging a sheet in vacuum. Of the band gaps, only the screened hybrid's and G₀W₀'s have that energy too, so a level just beyond another method's edge (a negative depth) can be inside a free sheet's gap. The screened hybrid's depths can be a few tenths of an eV too large, as its gap is mostly wider than G₀W₀'s and lacks spin–orbit coupling. A substrate or a dielectric would narrow the gap, and make donors and acceptors shallower. A carrier spreads over the cell if its mean weight on the outer half of the atoms is over 60% of that on all. A charge that is only such a carrier isn't counted, and a method that doesn't hold a charge has no value for its levels. A defect that is positive at mid-gap acts as a donor, and one that is negative as an acceptor, while a neutral one may still be a deep trap. There two charges are given where a level lies within 0.1 eV, and a neutral defect's spread carrier counts as given up. The screening length is 2π times the in-plane polarisability. One-electron levels are Kohn–Sham eigenvalues above that method's valence band, aligned by the far atoms with no charge correction. They're among the ten bands on either side of the last filled one, less those that spread over the cell. Without spin or spin–orbit coupling each holds two electrons. HSE06's solid reservoirs have r²SCAN+rVV10's cells, which are scaled to its own minimum unless they hold layers, chains or molecules. In a limit that is rich in one of the host's elements, the monolayer sets the other's, and no further compound is considered. A method in which the monolayer is unstable against its elements has no such limits. Heights count from the bent sheet, and nearest atoms are in Å from the defect's middle, with z along the normal. Moments are Hirshfeld's. A small v is a vacancy.", "notes": ["This semiconducting 2H form of WTe₂ is metastable. In r²SCAN+rVV10 the 1T′ monolayer is 0.12 eV lower for each formula unit.", "F_ad(0) ended with another shape in rev-vdW-DF2 than it started with.", "At the charge +2, r²SCAN+rVV10 didn't hold a further hole at the defect.", "At the charge -2, r²SCAN+rVV10 didn't hold a further electron at the defect."], "host_values": {"lattice_constants_Å": {"HSE06": [3.52], "r²SCAN+rVV10": [3.538], "rev-vdW-DF2": [3.541]}, "bonds_in_HSE06_Å": {"W–Te": [2.71]}, "band_gap_eV": {"HSE06": 1.53, "screened hybrid": 1.9, "r²SCAN+rVV10": 1.18, "rev-vdW-DF2": 1.1, "r²SCAN+rVV10 with spin–orbit coupling": 0.86, "G₀W₀ from r²SCAN, on HSE06's structure": 1.71}, "valence_band_from_the_vacuum_eV": {"HSE06": -5.0, "screened hybrid": -5.2, "r²SCAN+rVV10": -4.88, "rev-vdW-DF2": -4.9, "r²SCAN+rVV10 with spin–orbit coupling": -4.59}, "static_screening_length_in_r²SCAN+rVV10_Å": 61.4, "carriers_trapped_by_the_perfect_sheet": {"about": "In the same cells and methods, the sheet with no defect was searched for a pair of holes or of electrons that traps itself, from joined atoms and broken bonds, and in HSE06 for a single carrier, from a few distortions. A positive depth means that they are lower trapped than in the band, and a negative one that the state is metastable. No barrier to trapping was calculated, and none of this was checked against a measurement.", "states": [{"carriers": "an electron", "structure_in_HSE06": "No bond is made or broken. The largest moment is 0.49 μB, on W.", "transition": "(0/-1)", "below_the_conduction_band_eV": {"HSE06": -0.28, "screened hybrid": -0.08}}]}, "formation_energy_eV_per_formula_unit": {"HSE06": -0.39, "r²SCAN+rVV10": 0.01, "rev-vdW-DF2": 0.06}}, "formation_energy_when_neutral_eV": {"caution": "Some of these results are doubtful; see the notes after them.", "from F₂ gas": {"HSE06": -1.07, "r²SCAN+rVV10": -1.35, "rev-vdW-DF2": -1.43}, "notes_on_the_results": {"caution": ["In rev-vdW-DF2 a carrier spreads over the cell, unlike in HSE06."]}}, "energy_released_as_the_free_neutral_atom_joins_the_sheet_eV": {"HSE06": 1.85, "r²SCAN+rVV10": 2.21, "rev-vdW-DF2": 2.61}, "charge_with_the_Fermi_level_at_mid_gap": {"HSE06": "-1", "screened hybrid": "-1", "r²SCAN+rVV10": "-1", "rev-vdW-DF2": "-1"}, "charges_stable_within_the_gap": {"HSE06": [1, -1], "screened hybrid": [1, 0, -1]}, "charge_transition_levels": [{"transition": "(+1/0)", "caution": "Some of these results are doubtful; see the notes after them.", "from_the_vacuum_eV": {"HSE06": -4.49, "screened hybrid": -4.61, "r²SCAN+rVV10": -4.63, "rev-vdW-DF2": -4.8, "r²SCAN+rVV10 with spin–orbit coupling": -4.68}, "above_the_valence_band_eV": {"HSE06": 0.51, "screened hybrid": 0.59, "r²SCAN+rVV10": 0.25, "rev-vdW-DF2": 0.1, "r²SCAN+rVV10 with spin–orbit coupling": -0.09}, "below_the_conduction_band_eV": {"HSE06": 1.02, "screened hybrid": 1.31, "r²SCAN+rVV10": 0.93, "rev-vdW-DF2": 1.0, "r²SCAN+rVV10 with spin–orbit coupling": 0.94}, "notes_on_the_results": {"caution": ["In rev-vdW-DF2 and r²SCAN+rVV10 with spin–orbit coupling a carrier spreads over the cell, unlike in HSE06. In HSE06 the charge 0 is never the lowest (negative U)."]}}, {"transition": "(0/-1)", "caution": "Some of these results are doubtful; see the notes after them.", "from_the_vacuum_eV": {"HSE06": -4.53, "screened hybrid": -4.51, "r²SCAN+rVV10": -4.52, "rev-vdW-DF2": -4.56, "r²SCAN+rVV10 with spin–orbit coupling": -4.38}, "above_the_valence_band_eV": {"HSE06": 0.47, "screened hybrid": 0.7, "r²SCAN+rVV10": 0.36, "rev-vdW-DF2": 0.34, "r²SCAN+rVV10 with spin–orbit coupling": 0.21}, "below_the_conduction_band_eV": {"HSE06": 1.06, "screened hybrid": 1.21, "r²SCAN+rVV10": 0.82, "rev-vdW-DF2": 0.76, "r²SCAN+rVV10 with spin–orbit coupling": 0.65}, "notes_on_the_results": {"caution": ["In rev-vdW-DF2 and r²SCAN+rVV10 with spin–orbit coupling a carrier spreads over the cell, unlike in HSE06. In HSE06 the charge 0 is never the lowest (negative U)."]}}, {"transition": "(+1/-1)", "from_the_vacuum_eV": {"HSE06": -4.5, "screened hybrid": -4.56, "r²SCAN+rVV10": -4.58, "rev-vdW-DF2": -4.68, "r²SCAN+rVV10 with spin–orbit coupling": -4.53}, "above_the_valence_band_eV": {"HSE06": 0.49, "screened hybrid": 0.64, "r²SCAN+rVV10": 0.3, "rev-vdW-DF2": 0.22, "r²SCAN+rVV10 with spin–orbit coupling": 0.06}, "below_the_conduction_band_eV": {"HSE06": 1.03, "screened hybrid": 1.26, "r²SCAN+rVV10": 0.88, "rev-vdW-DF2": 0.88, "r²SCAN+rVV10 with spin–orbit coupling": 0.8}}], "agreement_of_the_methods": "HSE06, r²SCAN+rVV10 and rev-vdW-DF2 agree on the sign of the formation energy from the elements, and span 0.36 eV, or 25% of the largest. HSE06, screened hybrid, r²SCAN+rVV10 and rev-vdW-DF2 agree on its charge at mid-gap. From the vacuum, the 4 functionals' (+1/0) levels span 0.31 eV, or 20% of HSE06's gap. From the vacuum, the 4 functionals' (0/-1) levels span 0.05 eV, or 3% of HSE06's gap. From the vacuum, the 4 functionals' (+1/-1) levels span 0.18 eV, or 12% of HSE06's gap.", "states": [{"charge": 1, "method": "HSE06", "net_spin_μB": 0, "structure": "One F lies 1.46 Å beyond the sheet's outer plane of atoms, in line with a site of Te along the normal, with 1 Te at 1.93 Å. Of the host's atoms, these have drawn together: Te–Te from 3.59 to 2.92 Å.", "Bader_charges_e": ["F -0.70"], "one_electron_levels_in_the_gap_eV": {"HSE06": ["1.45 (×2): empty, 64% on W, 36% on Te"], "r²SCAN+rVV10 with spin–orbit coupling": ["0.75 (×2): empty", "0.85 (×2): empty"]}, "charge_correction_eV": 0.65, "nearest_atoms": ["F 0.00 0.00 3.24", "Te 0.00 0.00 1.31", "Te -1.78 -3.07 1.87", "Te 1.78 -3.07 1.88", "Te -3.55 0.00 1.88", "Te 3.55 0.00 1.88", "Te -1.77 3.08 1.88", "Te 1.77 3.09 1.88", "W 0.00 -2.30 -0.01", "W 2.00 1.16 0.00", "W -2.00 1.16 0.00"]}, {"charge": 0, "method": "HSE06", "net_spin_μB": 1, "structure": "One F lies 1.64 Å beyond the sheet's outer plane of atoms, leaning from its nearest atom, with 1 Te at 2.09 Å.", "largest_moments_μB": ["W 0.55", "Te 0.16", "F 0.10"], "Bader_charges_e": ["F -0.75"], "one_electron_levels_in_the_gap_eV": {"HSE06": ["0.57: down, empty, 52% on W, 39% on Te, 9% on F"], "r²SCAN+rVV10 with spin–orbit coupling": []}, "nearest_atoms": ["F 0.00 0.00 3.46", "Te 0.00 -1.42 1.93", "Te 1.78 1.62 1.81", "Te -1.78 1.62 1.81", "W 1.72 -0.47 0.06", "W -1.72 -0.47 0.06", "Te 3.52 -1.46 1.83", "Te -3.52 -1.46 1.83"], "next_states_found": [{"higher_by_eV": {"HSE06": 0.08}, "net_spin_μB": 1, "structure": "One F lies 1.56 Å beyond the sheet's outer plane of atoms, in a hollow, with 3 Te at 2.54 and 2.56 (×2) Å."}, {"higher_by_eV": {"HSE06": 0.34}, "net_spin_μB": 1, "structure": "One F lies 1.46 Å beyond the sheet's outer plane of atoms, in line with a site of Te along the normal, with 1 Te at 1.94 Å. Of the host's atoms, these have drawn together: Te–Te from 3.59 to 2.90 Å."}]}, {"charge": -1, "method": "HSE06", "net_spin_μB": 0, "structure": "One F lies 1.62 Å beyond the sheet's outer plane of atoms, in a hollow, with 3 Te at 2.59 Å.", "Bader_charges_e": ["F -0.83"], "one_electron_levels_in_the_gap_eV": {"HSE06": [], "r²SCAN+rVV10 with spin–orbit coupling": []}, "charge_correction_eV": 0.75, "nearest_atoms": ["F 0.00 0.00 3.43", "Te 1.75 1.01 1.83", "Te -0.01 -2.04 1.83", "Te -1.77 1.01 1.83", "W 1.74 -1.01 0.03", "W -0.01 2.01 0.03", "W -1.75 -1.01 0.03"]}], "lowest_neutral_shapes_of_the_search": [{"method": "r²SCAN+rVV10, roughly, in the small cell", "above_the_lowest_eV": 0.0, "net_spin_μB": 1, "structure": "One F lies 1.65 Å beyond the sheet's outer plane of atoms, leaning from its nearest atom, with 1 Te at 2.10 Å."}, {"method": "r²SCAN+rVV10, roughly, in the small cell", "above_the_lowest_eV": 0.48, "net_spin_μB": 1, "structure": "One F lies 1.48 Å beyond the sheet's outer plane of atoms, in line with a site of Te along the normal, with 1 Te at 1.96 Å. Of the host's atoms, these have drawn together: Te–Te from 3.60 to 2.92 Å and W–W from 3.54 to 3.19 Å."}, {"method": "r²SCAN+rVV10, roughly, in the small cell", "above_the_lowest_eV": 0.87, "net_spin_μB": 1, "structure": "One F lies 1.52 Å beyond the sheet's outer plane of atoms, in line with a site of Te along the normal, with 1 Te at 1.95 Å. Of the host's atoms, these have drawn together: Te–Te from 3.60 to 3.00 Å, W–W from 3.54 to 2.85 Å, W–W from 3.54 to 2.89 Å, W–W from 3.54 to 2.96 Å and W–W from 3.54 to 2.97 Å (×2), among others."}], "run_times": ["r²SCAN+rVV10 single point in our DFT code (36 atoms): 15 s on 4 vCPUs (AMD EPYC).", "r²SCAN+rVV10 rough relaxations of the search, up to eight in turn, in our DFT code, 19 runs (37 atoms): 131 to 13,043 s each on 4 vCPUs (AMD EPYC, Intel Xeon).", "relaxations with a learned potential, and not DFT (37 atoms): 7 s on one shared H100.", "relaxations with the learned potential PET-MAD, and not DFT (37 atoms): 278 s on 16 vCPUs (AMD EPYC).", "r²SCAN+rVV10 single point in our DFT code, 5 runs (108 to 109 atoms): 69 to 245 s each on 16 vCPUs (AMD EPYC, AMD EPYC 9755, Intel Xeon, Intel Xeon 6975P-C).", "r²SCAN+rVV10 relaxation in our DFT code, 14 runs (109 atoms): 108 to 2,338 s each on 16 vCPUs (AMD EPYC, AMD EPYC 9755, Intel Xeon).", "HSE06 single point in our DFT code (108 atoms): 20 s on one H200.", "HSE06 relaxation in our DFT code, 8 runs (109 atoms): 17 to 36 s each on one H100.", "HSE06 search for a lower electronic state in our DFT code, 4 runs (109 atoms): 67 to 86 s each on one H100.", "r²SCAN+rVV10 search for a lower electronic state in our DFT code, 4 runs (109 atoms): 786 to 1,038 s each on 16 vCPUs (AMD EPYC 9755, Intel Xeon, Intel Xeon 6975P-C).", "screened hybrid single point in our DFT code (108 atoms): 39 s on one H200.", "screened hybrid single point with a search for a lower electronic state in our DFT code, 3 runs (109 atoms): 60 to 152 s each on one H100.", "rev-vdW-DF2 single point in our DFT code (108 atoms): 44 s on 16 vCPUs (AMD EPYC).", "rev-vdW-DF2 relaxation with a search for a lower electronic state in our DFT code, 3 runs (109 atoms): 163 to 980 s each on 16 vCPUs (AMD EPYC 9755).", "r²SCAN+rVV10 spin–orbit single point in our DFT code (108 atoms): 17 s on one H200.", "r²SCAN+rVV10 spin–orbit single point with a search for a lower electronic state in our DFT code, 3 runs (109 atoms): 27 to 59 s each on one H100."]}